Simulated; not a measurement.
{"formula": "FePO4·H2O", "space_group": "C2/c", "property": "electronic permittivity and Born charges", "method": {"name": "HSE06 perturbation theory, with the ions held, on the structure from r²SCAN+U (U = 2.5 eV on Fe), in its magnetic order", "program": "dft", "known_error": "In our tests of HSE06 on 15 magnetic insulators, beside four in which it gave no value or didn't finish, the electronic permittivity was typically 6% from the measured one, and no crystal's mean error was much over 10%, except in two compounds of Eu, whose values were 20 and 51% too high, but no tested crystal was molecular or hydrogen-bonded."}, "notes": ["The indices and the reflectance, at normal incidence, hold well below the gap and above the vibrations, and the polarisability is by Clausius and Mossotti's relation. A single permittivity is a mean over directions, and the single index and the reflectance follow from the mean electronic permittivity. The principal indices are listed lowest first, and the birefringence is their spread.", "Tensors have x along a and y in the plane of a and b, and a Born tensor is that of the atom at its site's listed position, with a row for each direction of the field. An element's sites are numbered in the structure's order.", "The structure's stability wasn't tested in HSE06.", "The remaining notes are on the crystal's structure and ground state.", "In our tests on oxides, the gap in r²SCAN with a U missed measured ones by 0.5 eV on average, and was about as often too wide as too narrow.", "r²SCAN+U can choose the wrong magnetic order, or give one to a crystal that really has none."], "values": {"electronic_permittivity": 3.27, "refractive_index": 1.81, "principal_refractive_indices": [1.697, 1.8, 1.921], "birefringence": 0.224, "reflectance_below_the_gap": 0.083, "electronic_polarisability_Å3_per_formula_unit": 9.03, "electronic_permittivity_tensor": [[3.49, 0, -0.35], [0, 3.24, 0], [-0.35, 0, 3.09]], "born_charges_e": [{"site": "Fe", "mean": 3.84, "tensor": [[3.99, -0.5, -0.14], [-0.79, 3.91, -0.22], [-0.91, -0.2, 3.61]]}, {"site": "H", "mean": 0.78, "tensor": [[1.36, -0.53, -0.27], [-0.59, 0.57, 0.18], [-0.26, 0.13, 0.4]]}, {"site": "P", "mean": 4.26, "tensor": [[4.34, 0, -1.42], [0, 4.23, 0], [0.21, 0, 4.21]]}, {"site": "O1", "mean": -1.5, "tensor": [[-1.85, 0, -0.05], [0, -1.17, 0], [-0.12, 0, -1.48]]}, {"site": "O2", "mean": -2.06, "tensor": [[-2.55, 0.81, 1.18], [0.84, -1.72, -0.71], [0.93, -0.62, -1.92]]}, {"site": "O3", "mean": -2.01, "tensor": [[-2.04, 0.28, -0.1], [0.27, -2.34, 0.85], [-0.26, 0.89, -1.66]]}]}, "structure": {"cell": {"a": 6.66, "b": 7.822, "c": 7.408, "beta": 114.51}, "sites": [["Fe", "4c", 0.25, 0.25, 0], ["H", "8f", 0.0928, 0.0395, 0.7034], ["P", "4e", 0, 0.42, 0.25], ["O", "4e", 0, 0.8857, 0.25], ["O", "8f", 0.0281, 0.3091, 0.0924], ["O", "8f", 0.2075, 0.4657, 0.8458]], "relaxed_in": "r²SCAN+U (U = 2.5 eV on Fe)", "starting_structure": "a calculated one from the Materials Project"}, "ground_state": {"method": "r²SCAN+U", "program": "dft", "energy_above_hull_meV_per_atom": 0, "magnetic_order": "antiferromagnetic"}, "run_times": {"this_property": ["HSE06 single point (36 atoms, 16 k-points, spin-polarised): 43 s on 16 vCPUs (AMD EPYC).", "HSE06 DFPT permittivity and Born charges with their ground state (36 atoms, 16 k-points, further k-points of its own for the field's response, spin-polarised): 4.6 min on 32 vCPUs (AMD EPYC).", "Together these used 2.6 vCPU-hours."]}}